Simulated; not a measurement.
{"material": "amorphous Al₀.₈La₀.₂O₀.₉₁N₀.₃₉ on InP", "family": "amorphous insulators on silicon, germanium and other cubic channels", "design": {"channel": "InP", "host": "Al", "guest": "La", "share": 0.2, "nitrogen": 0.3}, "what": "one periodic stack of amorphous Al₀.₈La₀.₂O₀.₉₁N₀.₃₉ and InP(001), with two interfaces", "formula": "Al59In48La15N32O75P40", "method": "A stack is periodic, with two abrupt interfaces on InP(001), and has no native oxide, interlayer, hydrogen or fixed charge. Both of the channel's faces end in In. The insulator has just enough extra anions to take the electrons of the faces' cut bonds. The insulator was melted and quenched between the faces by the learned potential PET-MAD, with every mass set to 25 u, under restraints that keep the channel whole, its back bonds free of anions, the anions apart and the film unpolarised. Then r²SCAN relaxed it for up to about eight steps at one k-point, with the channel's inner planes held, and lined up the two sides by the potentials at their atoms. The insulator's edges are medians over 6 cells of the glass alone, which PET-MAD quenched and r²SCAN relaxed. They are from PBE0 with 1/ε∞ of exact exchange, in one snapshot of PET-MAD's zero-point and 300 K vibrations. The channel's edges are HSE06's at r²SCAN's lattice, with the valence edge raised as spin–orbit coupling raises r²SCAN's. The code is our DFT code, but for the channel's lattice and spin–orbit shift and the glass's ε∞, which are VASP's.", "check_against_measurements": {"summary": "This method failed its check, against internal photoemission from one group on 12 channels and photoemission from seven groups on silicon. Between channels, a change in the insulator's conduction edge over the channel's valence edge was 0.68 eV off (root mean square), where 0.5 was allowed and predicting no change gives 0.70. A change of insulator was 0.69 eV off for electrons, against 0.64, and 0.87 for holes, against 0.92. Without silica, both were about twice as far off as predicting no change. Against internal photoemission, the conduction edges of insulators other than silica lay 0.5 eV too low on silicon, on average, and 0.5 eV too high on germanium. Barriers for holes were 0.7 eV too high on average, and Al₂O₃'s and HfO₂'s on silicon 0.9 to 2.3 eV too high. Nine of the alloy channels weren't compared, SiGe among them. The channel's gap, which the barrier for electrons subtracts, is unchecked, as are the density, the permittivity and the bonds.", "properties": {}}, "caveats": ["The potential feels no long-range field, and it sets where the ions near the interface end up, and so the interface's dipole. Melting eight pairs again in r²SCAN moved their mean barriers by up to 0.7 eV, and the standard errors leave that out.", "A stack has a gap if r²SCAN gives it over 0.3 eV at its one k-point. The others are averaged in, and the mean is unsound if they are the majority.", "By our own rule, a cell is partly crystallised if its cations' strongest Bragg peak is over half a perfect crystal's. Glassy ones have 0.15 to 0.4 of it, and some lie between.", "The hybrid's gaps of these glasses can miss those of real films by about 2 eV either way. Silica's is 9.9 eV against a measured 8.9 (Afanas'ev and Stesmans, 2000)."], "against_photoemission": "This very pair wasn't compared. In the check's Al₂O₃ on InP, the insulator's conduction edge over the channel's valence edge is within 0.1 eV of one group's measured value, and the barrier for holes is 1.08 eV above what follows from that group's gap of the insulator. Nitrogen moves the valence edge, and this design may miss by another amount.", "this_stack": {"electron_barrier_ev": 1.959, "hole_barrier_ev": 1.697, "r2scan_gap_at_one_k_point_ev": 1.74}, "mean_of_all_stacks": {"electron_barrier_ev": 2.429, "hole_barrier_ev": 1.226, "percent_with_a_gap": 90.0}, "partly_crystallised": false, "strongest_bragg_peak_of_the_cations": 0.138, "mean_atom_of_the_channel_faces": {"bonds_to_insulator_anions": 2.125, "bonds_to_insulator_cations": 0.562, "bonds_along_the_face": 0.0, "share_with_under_four_bonds": 0.062}, "largest_force_left_ev_angstrom": 0.174, "quench_ps": 13.8, "structure_from_learned_potential": {"lattice_angstrom": [[11.81, 0.0, 0.0], [0.0, 11.81, 0.0], [0.0, 0.0, 33.899]], "sites_fractional": [["In", 0.0203, 0.9987, 0.4462], ["In", 0.2656, 0.2727, 0.437], ["In", 0.0155, 0.5065, 0.4333], ["In", 0.2471, 0.7375, 0.4332], ["In", 0.4606, 0.9759, 0.4301], ["In", 0.7995, 0.3158, 0.438], ["In", 0.4965, 0.4902, 0.4433], ["In", 0.6947, 0.707, 0.4312], ["P", 0.1299, 0.3747, 0.3903], ["P", 0.3633, 0.1267, 0.3902], ["P", 0.1173, 0.8726, 0.3941], ["P", 0.3777, 0.6136, 0.3922], ["P", 0.6309, 0.382, 0.3915], ["P", 0.8838, 0.1328, 0.4012], ["P", 0.624, 0.8785, 0.3926], ["P", 0.8685, 0.6252, 0.3949], ["In", 0.9991, 0.2463, 0.3496], ["In", 0.2432, 0.9964, 0.3481], ["In", 0.9942, 0.7497, 0.3491], ["In", 0.2524, 0.5009, 0.3472], ["In", 0.5027, 0.2511, 0.3493], ["In", 0.7559, 0.0082, 0.3515], ["In", 0.4975, 0.7475, 0.3488], ["In", 0.7502, 0.5008, 0.3467], ["P", 0.125, 0.125, 0.3048], ["P", 0.375, 0.375, 0.3048], ["P", 0.125, 0.625, 0.3048], ["P", 0.375, 0.875, 0.3048], ["P", 0.625, 0.125, 0.3048], ["P", 0.875, 0.375, 0.3048], ["P", 0.625, 0.625, 0.3048], ["P", 0.875, 0.875, 0.3048], ["In", 0.0, 0.0, 0.2613], ["In", 0.25, 0.25, 0.2613], ["In", 0.0, 0.5, 0.2613], ["In", 0.25, 0.75, 0.2613], ["In", 0.5, 0.0, 0.2613], ["In", 0.75, 0.25, 0.2613], ["In", 0.5, 0.5, 0.2613], ["In", 0.75, 0.75, 0.2613], ["P", 0.125, 0.375, 0.2177], ["P", 0.375, 0.125, 0.2177], ["P", 0.125, 0.875, 0.2177], ["P", 0.375, 0.625, 0.2177], ["P", 0.625, 0.375, 0.2177], ["P", 0.875, 0.125, 0.2177], ["P", 0.625, 0.875, 0.2177], ["P", 0.875, 0.625, 0.2177], ["In", 0.0, 0.25, 0.1742], ["In", 0.25, 0.0, 0.1742], ["In", 0.0, 0.75, 0.1742], ["In", 0.25, 0.5, 0.1742], ["In", 0.5, 0.25, 0.1742], ["In", 0.75, 0.0, 0.1742], ["In", 0.5, 0.75, 0.1742], ["In", 0.75, 0.5, 0.1742], ["P", 0.125, 0.125, 0.1306], ["P", 0.375, 0.375, 0.1306], ["P", 0.125, 0.625, 0.1306], ["P", 0.375, 0.875, 0.1306], ["P", 0.625, 0.125, 0.1306], ["P", 0.875, 0.375, 0.1306], ["P", 0.625, 0.625, 0.1306], ["P", 0.875, 0.875, 0.1306], ["In", 0.0026, 0.9955, 0.0894], ["In", 0.2544, 0.2494, 0.0876], ["In", 0.0014, 0.501, 0.0856], ["In", 0.2593, 0.7435, 0.0884], ["In", 0.5057, 0.9951, 0.0864], ["In", 0.7494, 0.2482, 0.0882], ["In", 0.4927, 0.5102, 0.0875], ["In", 0.7556, 0.744, 0.0876], ["P", 0.1414, 0.3835, 0.0434], ["P", 0.3806, 0.1273, 0.0402], ["P", 0.137, 0.8771, 0.0497], ["P", 0.3965, 0.6493, 0.0418], ["P", 0.627, 0.3828, 0.0487], ["P", 0.8684, 0.1119, 0.0475], ["P", 0.6288, 0.864, 0.045], ["P", 0.888, 0.6346, 0.0396], ["In", 0.0106, 0.2368, 0.015], ["In", 0.2407, 0.0091, 0.0022], ["In", 0.0348, 0.7608, 0.9987], ["In", 0.2571, 0.5345, 0.0036], ["In", 0.4829, 0.2871, 0.0054], ["In", 0.7892, 0.9543, 0.0039], ["In", 0.5615, 0.7613, 0.9806], ["In", 0.7527, 0.5007, 0.0037], ["Al", 0.1796, 0.6158, 0.6862], ["Al", 0.4294, 0.5609, 0.6424], ["N", 0.7163, 0.9489, 0.8102], ["O", 0.3656, 0.5309, 0.5968], ["O", 0.6124, 0.6097, 0.7838], ["O", 0.6097, 0.2254, 0.6105], ["O", 0.0123, 0.3594, 0.9227], ["Al", 0.0932, 0.1954, 0.6581], ["La", 0.8105, 0.0195, 0.6233], ["Al", 0.2342, 0.0252, 0.9066], ["Al", 0.5694, 0.2525, 0.8298], ["N", 0.3319, 0.5844, 0.6842], ["O", 0.8848, 0.356, 0.9986], ["Al", 0.499, 0.106, 0.6204], ["O", 0.0157, 0.2193, 0.544], ["La", 0.3506, 0.3082, 0.5346], ["N", 0.3119, 0.9622, 0.8651], ["Al", 0.8214, 0.8823, 0.8397], ["Al", 0.5094, 0.4737, 0.9494], ["O", 0.2217, 0.5009, 0.882], ["Al", 0.3343, 0.2342, 0.6879], ["O", 0.0068, 0.3912, 0.8322], ["Al", 0.4843, 0.6907, 0.7971], ["Al", 0.6489, 0.0726, 0.6954], ["N", 0.9766, 0.5955, 0.783], ["O", 0.8234, 0.9089, 0.5582], ["Al", 0.5784, 0.4493, 0.8682], ["O", 0.1421, 0.5968, 0.4608], ["O", 0.574, 0.7518, 0.834], ["N", 0.6172, 0.5894, 0.9627], ["O", 0.0192, 0.2787, 0.6923], ["La", 0.1155, 0.9885, 0.8093], ["O", 0.3668, 0.5185, 0.7542], ["Al", 0.9631, 0.5951, 0.7285], ["Al", 0.468, 0.9144, 0.7467], ["Al", 0.118, 0.1208, 0.513], ["Al", 0.8776, 0.7395, 0.6603], ["Al", 0.9561, 0.7067, 0.8212], ["Al", 0.4385, 0.8151, 0.5759], ["La", 0.1628, 0.5275, 0.8117], ["O", 0.257, 0.4797, 0.5334], ["O", 0.4933, 0.4645, 0.5311], ["O", 0.8001, 0.9264, 0.8899], ["Al", 0.6643, 0.2479, 0.9212], ["La", 0.1556, 0.5015, 0.5934], ["O", 0.3449, 0.1251, 0.9239], ["Al", 0.4082, 0.4688, 0.8028], ["Al", 0.4015, 0.8548, 0.894], ["Al", 0.0555, 0.9956, 0.9477], ["N", 0.3762, 0.6066, 0.8249], ["N", 0.2216, 0.1304, 0.5572], ["N", 0.4817, 0.9748, 0.7976], ["La", 0.0459, 0.56, 0.9133], ["Al", 0.6494, 0.4651, 0.7849], ["O", 0.7681, 0.4988, 0.8137], ["N", 0.2015, 0.9194, 0.9485], ["O", 0.0852, 0.5161, 0.7072], ["O", 0.6377, 0.4029, 0.7391], ["N", 0.7451, 0.4774, 0.5476], ["O", 0.5785, 0.3322, 0.9526], ["O", 0.8109, 0.2369, 0.9276], ["O", 0.5673, 0.2677, 0.5323], ["La", 0.68, 0.5672, 0.6901], ["O", 0.1459, 0.6575, 0.6384], ["Al", 0.8735, 0.5152, 0.5186], ["Al", 0.6615, 0.9641, 0.9139], ["O", 0.81, 0.7277, 0.8348], ["Al", 0.1204, 0.3708, 0.714], ["O", 0.6453, 0.3112, 0.8744], ["Al", 0.578, 0.9005, 0.833], ["O", 0.7942, 0.1447, 0.572], ["O", 0.61, 0.1083, 0.9221], ["N", 0.4972, 0.0754, 0.5648], ["O", 0.1991, 0.7136, 0.7279], ["O", 0.3566, 0.7783, 0.6173], ["O", 0.6663, 0.5704, 0.8761], ["La", 0.8301, 0.8999, 0.7351], ["Al", 0.6909, 0.6436, 0.8298], ["O", 0.3901, 0.4256, 0.9785], ["N", 0.5798, 0.6393, 0.4702], ["Al", 0.3382, 0.0376, 0.5719], ["O", 0.3432, 0.9051, 0.5454], ["Al", 0.2697, 0.9027, 0.4972], ["Al", 0.628, 0.4089, 0.5238], ["Al", 0.3974, 0.5671, 0.545], ["O", 0.2503, 0.3628, 0.6861], ["La", 0.8333, 0.4354, 0.6047], ["O", 0.5521, 0.6426, 0.6461], ["N", 0.6239, 0.1951, 0.7835], ["O", 0.3109, 0.3628, 0.8187], ["O", 0.9285, 0.864, 0.6361], ["La", 0.8185, 0.2983, 0.7124], ["O", 0.658, 0.3401, 0.4755], ["Al", 0.0976, 0.8263, 0.7133], ["O", 0.1267, 0.8673, 0.5912], ["N", 0.6962, 0.8751, 0.9561], ["N", 0.4486, 0.76, 0.7504], ["O", 0.8007, 0.0725, 0.6942], ["N", 0.1487, 0.332, 0.7644], ["N", 0.5424, 0.4068, 0.817], ["Al", 0.2834, 0.9941, 0.6708], ["N", 0.1658, 0.6601, 0.9662], ["O", 0.4376, 0.2175, 0.6513], ["Al", 0.8337, 0.8344, 0.9321], ["O", 0.5703, 0.8596, 0.5091], ["N", 0.4524, 0.4767, 0.8988], ["Al", 0.3718, 0.44, 0.7078], ["O", 0.0133, 0.1528, 0.8137], ["O", 0.4135, 0.8246, 0.9507], ["Al", 0.5428, 0.2392, 0.4789], ["O", 0.0898, 0.1028, 0.9844], ["O", 0.7094, 0.3888, 0.6557], ["O", 0.0512, 0.651, 0.8557], ["O", 0.1256, 0.6497, 0.5524], ["O", 0.1968, 0.0269, 0.4807], ["O", 0.0514, 0.929, 0.7472], ["O", 0.8112, 0.4796, 0.9391], ["O", 0.839, 0.6137, 0.6336], ["N", 0.0831, 0.0686, 0.8988], ["Al", 0.266, 0.7734, 0.947], ["O", 0.6036, 0.0278, 0.6483], ["Al", 0.2851, 0.2651, 0.7774], ["La", 0.008, 0.8088, 0.5387], ["N", 0.3773, 0.8478, 0.4622], ["O", 0.1199, 0.2945, 0.6177], ["O", 0.988, 0.449, 0.5488], ["La", 0.6899, 0.7378, 0.5501], ["O", 0.8441, 0.6922, 0.9207], ["N", 0.4536, 0.1773, 0.8548], ["La", 0.9638, 0.2082, 0.879], ["Al", 0.6232, 0.0416, 0.7802], ["Al", 0.6411, 0.1674, 0.5617], ["Al", 0.8328, 0.0417, 0.5317], ["Al", 0.0951, 0.1773, 0.5857], ["O", 0.274, 0.1257, 0.797], ["Al", 0.0271, 0.285, 0.7919], ["O", 0.6909, 0.0718, 0.5168], ["O", 0.3622, 0.0179, 0.6248], ["N", 0.9187, 0.4097, 0.4765], ["N", 0.0267, 0.0882, 0.6257], ["Al", 0.022, 0.3377, 0.5125], ["O", 0.8496, 0.5043, 0.7156], ["N", 0.3983, 0.2871, 0.7362], ["La", 0.5376, 0.8347, 0.662], ["O", 0.3187, 0.7233, 0.898], ["O", 0.8715, 0.6657, 0.5192], ["O", 0.1692, 0.7918, 0.4952], ["O", 0.3884, 0.9576, 0.7045], ["O", 0.4866, 0.4308, 0.6697], ["Al", 0.4712, 0.743, 0.4915], ["N", 0.9746, 0.027, 0.5051], ["Al", 0.5566, 0.0061, 0.518], ["O", 0.5747, 0.846, 0.5953], ["Al", 0.2108, 0.7875, 0.6248], ["Al", 0.9044, 0.4648, 0.7998], ["O", 0.1464, 0.266, 0.4887], ["O", 0.7434, 0.7851, 0.6826], ["O", 0.8994, 0.3376, 0.7712], ["N", 0.6161, 0.9672, 0.7312], ["O", 0.5056, 0.0923, 0.4772], ["Al", 0.3807, 0.0593, 0.8262], ["N", 0.5353, 0.9336, 0.885], ["N", 0.9424, 0.8938, 0.9656], ["N", 0.9671, 0.7362, 0.7054], ["Al", 0.731, 0.5952, 0.9229], ["Al", 0.5543, 0.272, 0.7438], ["Al", 0.06, 0.9385, 0.6312], ["O", 0.2238, 0.1348, 0.68], ["O", 0.3476, 0.6445, 0.4999], ["Al", 0.199, 0.6282, 0.5078], ["Al", 0.3463, 0.6652, 0.7309], ["N", 0.4151, 0.3283, 0.4669], ["N", 0.1684, 0.8879, 0.6676], ["O", 0.9615, 0.8609, 0.8214], ["Al", 0.5734, 0.3071, 0.6536], ["O", 0.6153, 0.2196, 0.6979], ["Al", 0.4716, 0.0823, 0.897], ["Al", 0.3498, 0.5867, 0.878], ["O", 0.4824, 0.696, 0.5486], ["La", 0.3236, 0.3151, 0.8889], ["Al", 0.8824, 0.3542, 0.9479]]}, "structure_after_r2scan": {"lattice_angstrom": [[11.81, 0.0, 0.0], [0.0, 11.81, 0.0], [0.0, 0.0, 33.899]], "sites_fractional": [["In", 0.0142, 0.992, 0.4447], ["In", 0.2583, 0.2642, 0.4356], ["In", 0.0087, 0.5051, 0.4317], ["In", 0.2464, 0.7359, 0.426], ["In", 0.4549, 0.9699, 0.4291], ["In", 0.7931, 0.3126, 0.4357], ["In", 0.4861, 0.4847, 0.4481], ["In", 0.6883, 0.7042, 0.43], ["P", 0.1269, 0.374, 0.3897], ["P", 0.361, 0.1233, 0.389], ["P", 0.1127, 0.8723, 0.3917], ["P", 0.3805, 0.6063, 0.391], ["P", 0.6259, 0.3854, 0.3918], ["P", 0.8813, 0.1305, 0.4004], ["P", 0.622, 0.8786, 0.3923], ["P", 0.8638, 0.6256, 0.3939], ["In", 0.9975, 0.2445, 0.3495], ["In", 0.2413, 0.9949, 0.3472], ["In", 0.9914, 0.7464, 0.3483], ["In", 0.2502, 0.4986, 0.3467], ["In", 0.5026, 0.2506, 0.3498], ["In", 0.7553, 0.0073, 0.3512], ["In", 0.4974, 0.7459, 0.3486], ["In", 0.7478, 0.4987, 0.3465], ["P", 0.125, 0.125, 0.3048], ["P", 0.375, 0.375, 0.3048], ["P", 0.125, 0.625, 0.3048], ["P", 0.375, 0.875, 0.3048], ["P", 0.625, 0.125, 0.3048], ["P", 0.875, 0.375, 0.3048], ["P", 0.625, 0.625, 0.3048], ["P", 0.875, 0.875, 0.3048], ["In", 0.0, 0.0, 0.2613], ["In", 0.25, 0.25, 0.2613], ["In", 0.0, 0.5, 0.2613], ["In", 0.25, 0.75, 0.2613], ["In", 0.5, 0.0, 0.2613], ["In", 0.75, 0.25, 0.2613], ["In", 0.5, 0.5, 0.2613], ["In", 0.75, 0.75, 0.2613], ["P", 0.125, 0.375, 0.2177], ["P", 0.375, 0.125, 0.2177], ["P", 0.125, 0.875, 0.2177], ["P", 0.375, 0.625, 0.2177], ["P", 0.625, 0.375, 0.2177], ["P", 0.875, 0.125, 0.2177], ["P", 0.625, 0.875, 0.2177], ["P", 0.875, 0.625, 0.2177], ["In", 0.0, 0.25, 0.1742], ["In", 0.25, 0.0, 0.1742], ["In", 0.0, 0.75, 0.1742], ["In", 0.25, 0.5, 0.1742], ["In", 0.5, 0.25, 0.1742], ["In", 0.75, 0.0, 0.1742], ["In", 0.5, 0.75, 0.1742], ["In", 0.75, 0.5, 0.1742], ["P", 0.125, 0.125, 0.1306], ["P", 0.375, 0.375, 0.1306], ["P", 0.125, 0.625, 0.1306], ["P", 0.375, 0.875, 0.1306], ["P", 0.625, 0.125, 0.1306], ["P", 0.875, 0.375, 0.1306], ["P", 0.625, 0.625, 0.1306], ["P", 0.875, 0.875, 0.1306], ["In", 0.0016, 0.9959, 0.0887], ["In", 0.2535, 0.2497, 0.087], ["In", 0.0002, 0.5009, 0.085], ["In", 0.2585, 0.7443, 0.0879], ["In", 0.505, 0.9952, 0.0861], ["In", 0.7495, 0.2476, 0.0877], ["In", 0.493, 0.5099, 0.087], ["In", 0.7547, 0.7444, 0.0869], ["P", 0.1389, 0.3825, 0.0422], ["P", 0.3786, 0.126, 0.0391], ["P", 0.1357, 0.877, 0.0484], ["P", 0.396, 0.6498, 0.0412], ["P", 0.626, 0.3814, 0.0477], ["P", 0.8663, 0.1102, 0.0459], ["P", 0.626, 0.8629, 0.0439], ["P", 0.8852, 0.633, 0.0382], ["In", 0.0078, 0.2362, 0.0131], ["In", 0.2382, 0.0088, 0.9999], ["In", 0.0324, 0.7598, 0.9974], ["In", 0.2548, 0.5351, 0.0032], ["In", 0.4792, 0.288, 0.0049], ["In", 0.7865, 0.951, 0.0024], ["In", 0.5584, 0.7594, 0.9789], ["In", 0.7486, 0.4991, 0.0015], ["Al", 0.1735, 0.6062, 0.6831], ["Al", 0.4238, 0.5509, 0.6398], ["N", 0.7106, 0.9418, 0.8076], ["O", 0.3659, 0.5222, 0.5935], ["O", 0.6064, 0.6014, 0.781], ["O", 0.6009, 0.2159, 0.6092], ["O", 0.0062, 0.355, 0.9206], ["Al", 0.0868, 0.1882, 0.6553], ["La", 0.801, 0.0104, 0.6211], ["Al", 0.2294, 0.0197, 0.9044], ["Al", 0.5633, 0.2461, 0.8282], ["N", 0.3261, 0.5756, 0.6814], ["O", 0.8813, 0.3544, 0.9964], ["Al", 0.489, 0.098, 0.6191], ["O", 0.0088, 0.2111, 0.5413], ["La", 0.3453, 0.2882, 0.5339], ["N", 0.3071, 0.9563, 0.8631], ["Al", 0.8156, 0.8753, 0.8375], ["Al", 0.5047, 0.4712, 0.9478], ["O", 0.2162, 0.4952, 0.8802], ["Al", 0.3257, 0.2255, 0.6865], ["O", 0.0005, 0.3835, 0.8294], ["Al", 0.478, 0.6835, 0.7942], ["Al", 0.641, 0.0647, 0.6931], ["N", 0.9703, 0.5888, 0.7804], ["O", 0.8111, 0.9002, 0.5549], ["Al", 0.5725, 0.4437, 0.8666], ["O", 0.134, 0.6069, 0.4553], ["O", 0.5681, 0.7444, 0.8312], ["N", 0.613, 0.5869, 0.9605], ["O", 0.011, 0.2731, 0.6888], ["La", 0.1097, 0.9831, 0.8078], ["O", 0.3611, 0.5101, 0.7518], ["Al", 0.956, 0.5885, 0.7259], ["Al", 0.4608, 0.9063, 0.7446], ["Al", 0.108, 0.1151, 0.5104], ["Al", 0.8686, 0.7339, 0.6584], ["Al", 0.9493, 0.6991, 0.819], ["Al", 0.4289, 0.8048, 0.5734], ["La", 0.1558, 0.5201, 0.8097], ["O", 0.2587, 0.4534, 0.5339], ["O", 0.4908, 0.4648, 0.5216], ["O", 0.794, 0.9211, 0.8875], ["Al", 0.658, 0.2429, 0.9197], ["La", 0.152, 0.4907, 0.5889], ["O", 0.3402, 0.1187, 0.9222], ["Al", 0.4016, 0.4621, 0.8006], ["Al", 0.3964, 0.8492, 0.8919], ["Al", 0.0513, 0.9929, 0.9462], ["N", 0.3693, 0.5999, 0.8225], ["N", 0.2128, 0.119, 0.5542], ["N", 0.4752, 0.9664, 0.7955], ["La", 0.041, 0.5552, 0.9123], ["Al", 0.6434, 0.4564, 0.7831], ["O", 0.762, 0.4918, 0.8117], ["N", 0.1967, 0.916, 0.9468], ["O", 0.0769, 0.5086, 0.7042], ["O", 0.6303, 0.3946, 0.7372], ["N", 0.7373, 0.4735, 0.5458], ["O", 0.5738, 0.3289, 0.9511], ["O", 0.8044, 0.2324, 0.9263], ["O", 0.5593, 0.2634, 0.532], ["La", 0.6688, 0.5591, 0.6893], ["O", 0.1393, 0.6472, 0.6352], ["Al", 0.8664, 0.5085, 0.5167], ["Al", 0.6562, 0.9589, 0.9119], ["O", 0.8027, 0.7214, 0.8313], ["Al", 0.1125, 0.3636, 0.7114], ["O", 0.6383, 0.3055, 0.8728], ["Al", 0.5722, 0.8929, 0.8308], ["O", 0.7845, 0.1351, 0.5702], ["O", 0.6043, 0.103, 0.9198], ["N", 0.4865, 0.0692, 0.5635], ["O", 0.1921, 0.7036, 0.725], ["O", 0.3479, 0.7708, 0.615], ["O", 0.6607, 0.5651, 0.874], ["La", 0.8163, 0.8917, 0.7337], ["Al", 0.6844, 0.6359, 0.8273], ["O", 0.3881, 0.4265, 0.9782], ["N", 0.5722, 0.6393, 0.4686], ["Al", 0.3287, 0.0271, 0.5705], ["O", 0.3359, 0.8975, 0.5427], ["Al", 0.2598, 0.9025, 0.4945], ["Al", 0.6234, 0.4008, 0.5217], ["Al", 0.3867, 0.554, 0.5408], ["O", 0.2429, 0.3545, 0.684], ["La", 0.8274, 0.4356, 0.6035], ["O", 0.5462, 0.6331, 0.6437], ["N", 0.6168, 0.1877, 0.7819], ["O", 0.3037, 0.3562, 0.8161], ["O", 0.9201, 0.8561, 0.6328], ["La", 0.8114, 0.2914, 0.7095], ["O", 0.6548, 0.3266, 0.4748], ["Al", 0.0905, 0.8174, 0.7119], ["O", 0.1189, 0.8589, 0.5896], ["N", 0.6923, 0.8722, 0.9543], ["N", 0.443, 0.7513, 0.747], ["O", 0.7925, 0.0656, 0.6919], ["N", 0.1415, 0.323, 0.7616], ["N", 0.5353, 0.4001, 0.8155], ["Al", 0.2744, 0.9859, 0.6694], ["N", 0.1627, 0.6574, 0.965], ["O", 0.4291, 0.2087, 0.6499], ["Al", 0.8296, 0.8311, 0.9303], ["O", 0.5584, 0.8543, 0.5067], ["N", 0.4465, 0.4726, 0.897], ["Al", 0.3644, 0.4319, 0.7055], ["O", 0.0062, 0.1468, 0.8118], ["O", 0.4093, 0.8195, 0.9485], ["Al", 0.5362, 0.2306, 0.4779], ["O", 0.0865, 0.1009, 0.9825], ["O", 0.7021, 0.3798, 0.6536], ["O", 0.0419, 0.6414, 0.8538], ["O", 0.1166, 0.6385, 0.5472], ["O", 0.1881, 0.026, 0.4769], ["O", 0.0517, 0.9193, 0.7468], ["O", 0.8065, 0.4764, 0.9365], ["O", 0.8298, 0.6124, 0.6302], ["N", 0.0789, 0.0645, 0.897], ["Al", 0.2616, 0.7698, 0.9453], ["O", 0.5947, 0.0186, 0.6463], ["Al", 0.2779, 0.2581, 0.7751], ["La", 0.9927, 0.8042, 0.539], ["N", 0.3655, 0.8416, 0.4597], ["O", 0.1162, 0.2854, 0.6146], ["O", 0.9797, 0.4401, 0.5465], ["La", 0.6785, 0.7243, 0.5465], ["O", 0.8392, 0.6892, 0.9186], ["N", 0.4476, 0.1702, 0.8527], ["La", 0.9573, 0.2009, 0.8773], ["Al", 0.615, 0.0346, 0.7784], ["Al", 0.6312, 0.1595, 0.5606], ["Al", 0.8218, 0.0345, 0.5293], ["Al", 0.0877, 0.1687, 0.5831], ["O", 0.2676, 0.119, 0.7952], ["Al", 0.0198, 0.2781, 0.7894], ["O", 0.6793, 0.0662, 0.515], ["O", 0.3522, 0.0098, 0.6231], ["N", 0.912, 0.4062, 0.4743], ["N", 0.0191, 0.0806, 0.6231], ["Al", 0.0133, 0.3304, 0.5099], ["O", 0.8416, 0.4995, 0.7124], ["N", 0.3909, 0.2788, 0.7342], ["La", 0.5282, 0.8253, 0.6595], ["O", 0.3133, 0.7185, 0.8959], ["O", 0.8629, 0.6588, 0.5164], ["O", 0.154, 0.7988, 0.4949], ["O", 0.3802, 0.9507, 0.7028], ["O", 0.4799, 0.4219, 0.6674], ["Al", 0.4597, 0.7382, 0.4896], ["N", 0.9642, 0.019, 0.5032], ["Al", 0.5457, 0.999, 0.5171], ["O", 0.5655, 0.8348, 0.5925], ["Al", 0.2026, 0.779, 0.6231], ["Al", 0.8983, 0.458, 0.7976], ["O", 0.1337, 0.2571, 0.4852], ["O", 0.7342, 0.7782, 0.6808], ["O", 0.8931, 0.3319, 0.7683], ["N", 0.6083, 0.9601, 0.7293], ["O", 0.4939, 0.0855, 0.4767], ["Al", 0.3748, 0.0523, 0.8242], ["N", 0.5305, 0.9271, 0.8828], ["N", 0.9379, 0.8915, 0.9639], ["N", 0.9587, 0.7304, 0.7031], ["Al", 0.7263, 0.5924, 0.9207], ["Al", 0.5469, 0.2636, 0.7419], ["Al", 0.0522, 0.9311, 0.6295], ["O", 0.215, 0.1264, 0.6782], ["O", 0.3327, 0.6357, 0.497], ["Al", 0.184, 0.6493, 0.5019], ["Al", 0.3391, 0.6558, 0.7283], ["N", 0.4092, 0.3169, 0.4645], ["N", 0.1598, 0.8792, 0.6657], ["O", 0.957, 0.853, 0.8206], ["Al", 0.566, 0.2982, 0.6521], ["O", 0.6075, 0.2113, 0.6962], ["Al", 0.466, 0.0756, 0.895], ["Al", 0.3439, 0.5817, 0.8758], ["O", 0.469, 0.6876, 0.5447], ["La", 0.3181, 0.3082, 0.8869], ["Al", 0.8761, 0.3506, 0.9458]]}, "definitions": "The barrier for holes is the channel's valence edge less the insulator's, and that for electrons is the insulator's conduction edge less the channel's. By our own rule, the glass's valence edge passes over one filled level for every 20 anions, which in oxides usually puts it 0.2 to 0.7 eV under the highest, and with nitrogen can put it further. Its conduction edge passes over up to as many empty levels that are spread over fewer than ten atoms.", "run_times": ["r²SCAN and HSE06 on the channel's crystal in our DFT code (8 atoms): 28 s on 16 vCPUs (AMD EPYC).", "melt, quench and vibrations of the glass with PET-MAD, 6 runs (115 atoms): 1,833 to 2,928 s each on 4 vCPUs (AMD EPYC, Intel Xeon).", "r²SCAN relaxation of the glass in our DFT code, 6 runs (115 atoms): 141 to 360 s each on 16 vCPUs (AMD EPYC).", "levels of the glass in our DFT code, once with HSE06 and twice with dielectric-dependent PBE0, 6 runs (115 atoms): 188 to 336 s each on 16 vCPUs (AMD EPYC, Intel Xeon).", "melt and quench of the insulator on the channel with PET-MAD, 10 runs (269 atoms): 971 to 1,706 s each on 16 vCPUs (AMD EPYC).", "r²SCAN relaxation of the stack in our DFT code, 10 runs (269 atoms): 377 to 1,032 s each on 16 vCPUs (AMD EPYC, Intel Xeon)."]}